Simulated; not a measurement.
{"formula": "C4H8Cl4O2Te", "space_group": "Cmcm", "property": "relaxed structure and formation energy", "method": {"name": "r²SCAN+rVV10", "program": "dft", "known_error": "On molecular and organic crystals with hydrogen in our tests, none with a Hubbard U, it put 14 formation energies 0.1 eV per atom below their measured enthalpies, and made volumes 5% too small, on average. Its competing phases and elements may have used any of our builds. Put on one zero, their energies agreed within 0.13 meV per atom in nine of ten, but about one magnetic run in fifty ended in another state."}, "notes": ["The values with spin–orbit coupling rest on a further run, with no atom moved. All the others leave it out.", "The hull is built from a list of measured and predicted phases of these elements, in the same method. Most of those were relaxed by a learned potential and then loosely by DFT, which in a few left the potential's cell as it was.", "The formation energy leaves out zero-point energy, which matters with so much hydrogen.", "The cohesive energy is relative to free atoms, and not to free molecules.", "An organic compound can lie far above the hull and still keep, since its bonds change only over high barriers.", "The groups are judged by their atoms' distances, and leave out bonds to metals.", "A label such as H1 counts that element's sites, in the structure's order.", "Another structure of this formula may hold other molecules, as an isomer does, and then isn't a form of the same compound.", "In a crystal of molecules, the gap in r²SCAN+rVV10 was typically 35 to 45% narrower than by G₀W₀ in our tests.", "With spin–orbit coupling a gap in r²SCAN+rVV10 is usually too narrow, so it needn't be nearer the real one than the gap without."], "structure": {"cell": {"a": 9.54, "b": 7.779, "c": 13.347}, "sites": [["C", "16h", 0.1234, 0.0791, 0.0326], ["H", "16h", 0.1245, 0.1954, 0.5138], ["H", "16h", 0.2132, 0.078, 0.0831], ["O", "8f", 0, 0.0803, 0.0945], ["Te", "4c", 0, 0.2866, 0.25], ["Cl", "8f", 0, 0.4944, 0.1209], ["Cl", "8g", 0.2379, 0.8004, 0.25]], "relaxed_in": "r²SCAN+rVV10", "before_relaxation": {"source": "a measured one from the Crystallography Open Database", "space_group": "P2_1/m", "cell": {"a": 6.168, "b": 12.863, "c": 6.684, "beta": 90.18}, "sites": [["C", "4f", 0.0042, 0.0072, 0.2076], ["C", "4f", 0.185, 0.5424, 0.0913], ["H", "4f", 0.0629, 0.038, 0.3322], ["H", "4f", 0.1037, 0.0463, 0.7552], ["H", "4f", 0.2544, 0.5974, 0.1731], ["H", "4f", 0.2963, 0.0103, 0.0587], ["O", "4f", 0.0994, 0.5868, 0.9097], ["Te", "2e", 0.7163, 0.25, 0.2539], ["Cl", "2e", 0.4238, 0.25, 0.9984], ["Cl", "2e", 0.9938, 0.25, 0.5235], ["Cl", "4f", 0.4659, 0.619, 0.5733]]}}, "values": {"formation_energy_eV_per_atom": -0.473, "energy_above_hull_meV_per_atom": 178, "cohesive_energy_eV_per_atom": 3.79, "band_gap_eV": 2.84, "gap_is_direct": false, "least_direct_gap_eV": 2.95, "density_g_per_cm3": 2.4, "volume_Å3_per_atom": 13.03, "magnetic_order": "none", "formation_energy_with_spin_orbit_eV_per_atom": -0.47, "band_gap_with_spin_orbit_eV": 2.72, "least_direct_gap_with_spin_orbit_eV": 2.77, "covalent_groups_of_non_metals_per_formula_unit": {"C4H8O2": 1, "TeCl4": 1}, "dimensions_of_bonding": 0, "is_polar": false, "nearest_neighbours_Å": {"C–H": 1.09, "C–O": 1.44, "Te–Cl": 2.36}, "neighbours": {"C": "2 H at 1.09 and 1.10 Å (110° apart), 1 O at 1.44 Å and 1 C at 1.51 Å (O–C–C 110°)", "H1 and H2": "1 C at 1.09 to 1.10 Å", "O": "2 C at 1.44 Å (110° apart) and 1 Te at 2.62 Å", "Te": "4 Cl (2 at 2.36 and 2 at 2.50 Å) and 2 O at 2.62 Å", "Cl1 and Cl2": "1 Te at 2.36 to 2.50 Å"}, "lowest_mixture_of_other_formulas": [{"formula": "(H3O)Cl", "space_group": "R3m", "share_of_atoms": 0.526, "formation_energy_eV_per_atom": -0.969, "structure_is_from": "the Materials Project"}, {"formula": "C", "share_of_atoms": 0.184}, {"formula": "CH4", "space_group": "I-43m", "share_of_atoms": 0.132, "formation_energy_eV_per_atom": -0.258, "structure_is_from": "the Materials Project"}, {"formula": "TeCl4", "space_group": "C2/c", "share_of_atoms": 0.105, "formation_energy_eV_per_atom": -0.803, "structure_is_from": "the Materials Project"}, {"formula": "Te3Cl2", "space_group": "P2_1/c", "share_of_atoms": 0.053, "formation_energy_eV_per_atom": -0.421, "structure_is_from": "the Materials Project"}], "energy_above_that_mixture_meV_per_atom": 178}, "measured": ["The calculation began from the structure of COD 7024894 (doi:10.1039/b922474b)."], "notes_on_the_results": {"notes": ["DFT reaches this structure both by itself and after a learned potential has taken the relaxation's first steps. No distortion of lower symmetry was looked for, except any that an order of spins or orbitals brings, so the crystal may be unstable against one.", "Its volume ends 7% smaller than in the measured structure from which it began. The calculation leaves out thermal and zero-point expansion.", "The crystal's relaxation began in space group P2_1/m with 38 atoms in the primitive cell, and ended within 0.03 Å of the higher symmetry of space group Cmcm.", "The strongest bonds, judged by their lengths, form separate C₄H₈O₂ and TeCl₄ groups, and the shortest contact between those is H–H at 2.52 Å. That joins two of one kind of part, and not parts of different kinds. Between atoms other than H it is O–Te at 2.62 Å.", "The formation energy is relative to graphite, H₂ molecules, O₂ molecules, trigonal Te and Cl₂ molecules.", "Another structure of this formula, in space group P2_1/m, lies 1 meV per atom above the crystal, which counts as a tie, and its volume is about 2% larger.", "No moments survive from a start with parallel spins.", "The band gap is indirect, from a point near k = (0.01, 0.75, 0) to Γ. The least direct gap lies at a point near k = (0.11, 0.75, 0). Here k is in the reciprocal axes of the conventional cell."]}, "run_times": {"relaxation_and_ground_state": ["The learned potential PET-MAD, first guess at the structure, which DFT may not use (38 atoms): 26 s on 4 vCPUs (AMD EPYC).", "r²SCAN+rVV10 single point, 3 runs (38 atoms): from 8 s (20 k-points) to 23 s (16 k-points, spin-polarised) on 16 vCPUs, summing to 48 s.", "r²SCAN+rVV10 relaxation, 6 runs (38 atoms): from 14 s (20 k-points, 2 steps) to 53 s (18 k-points, 17 steps) on 16 vCPUs, summing to 2.6 min.", "r²SCAN+rVV10 single point with band energies, 2 runs (38 atoms, 18 k-points): 13 s (bands at 41 k-points) and 14 s (bands at 60 k-points) on 16 vCPUs (AMD EPYC).", "r²SCAN+rVV10+SOC single point with band energies, 2 runs (38 atoms, 20 k-points): 15 s (bands at 14 k-points) and 20 s (with a search for the band edges over many further k-points) on 16 vCPUs (AMD EPYC).", "Together these used 73 vCPU-minutes."]}}